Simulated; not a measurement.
{"formula": "BaNb2F12", "space_group": "P1", "property": "band gap", "method": {"name": "HSE06, without phonons or spin–orbit coupling, but for the values that name the coupling", "program": "dft", "known_error": "We have no test on such crystals, and in our tests on other compounds of early transition metals HSE06 was usually wider than the measured gap, mostly an edge of absorption, by 0.4 to 1.0 eV."}, "caution": "The crystal's structure or ground state is in some doubt; see the notes after the results.", "values": {"band_gap_eV": 6.93, "gap_type": "direct", "valence_top_at": "Γ", "conduction_bottom_at": "Γ", "least_direct_gap_eV": 6.93, "band_gap_with_spin_orbit_eV": 6.91}, "structure": {"cell": {"a": 5.683, "b": 5.68, "c": 8.769, "alpha": 79.09, "beta": 85.63, "gamma": 62.79}, "sites": [["Ba", "1a", 0, 0, 0], ["Nb", "1a", 0.3573, 0.2681, 0.2209], ["Nb", "1a", 0.3333, 0.4605, 0.6364], ["F", "1a", 0.0032, 0.7093, 0.5547], ["F", "1a", 0.124, 0.1261, 0.2978], ["F", "1a", 0.2249, 0.6231, 0.261], ["F", "1a", 0.6496, 0.1953, 0.751], ["F", "1a", 0.4478, 1.0128, 0.0743], ["F", "1a", 0.279, 0.6889, 0.7812], ["F", "1a", 0.3731, 0.2385, 0.4745], ["F", "1a", 0.547, 0.4095, 0.0618], ["F", "1a", 0.5361, 0.5908, 0.5058], ["F", "1a", 0.7065, 0.0223, 0.2833], ["F", "1a", 1.1684, 0.2578, 0.7583], ["F", "1a", 1.0705, 0.4709, 0.0599]], "relaxed_in": "r²SCAN", "starting_structure": "a calculated one from the Open Quantum Materials Database"}, "ground_state": {"method": "r²SCAN", "program": "dft", "energy_above_hull_meV_per_atom": 26, "band_gap_eV": 5.46, "magnetic_order": "none"}, "notes_on_the_results": {"notes": ["The gap with spin–orbit coupling is HSE06's, less the 0.02 eV that the coupling takes from the gap in r²SCAN on this structure.", "The remaining notes are on the crystal's structure and ground state.", "The crystal's relaxation moved far from the starting structure."]}, "run_times": {"this_property": ["HSE06 single point with band energies (15 atoms, 24 k-points, bands at 4 k-points): 20 s on 16 vCPUs (AMD EPYC).", "r²SCAN+SOC single point with band energies (15 atoms, 40 k-points, with a search for the band edges over many further k-points): 53 s on 16 vCPUs (AMD EPYC).", "Together these used 19 vCPU-minutes.", "Of these, the runs added for a study of the band edges with spin–orbit coupling (methods run: r²SCAN+SOC) used 14 vCPU-minutes.", "A calculation may also rest on runs that weren't added for it."]}}